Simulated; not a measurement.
{"formula": "Na3Ce2VSe6", "space_group": "C2/m", "property": "Bader charges", "method": {"name": "r²SCAN+rVV10, with Bader's analysis of the density", "program": "our DFT code", "known_error": "In our tests on over 100 crystals, our DFT code's and VASP's mean charges of an element differed by 0.01 e in the median, and by about 0.3 e at most, in perchlorates, where our DFT code's match a calculation with all the electrons."}, "notes": ["A Bader charge is not an oxidation state: in a salt it's usually smaller, and in an alloy it also counts how the atoms share the space.", "Our own script averages the atoms' charges, and gives any maximum of the density on a bond between two like atoms of a non-metal or metalloid to those atoms.", "Electrons between the atoms, as in an electride, count as an atom's unless the density has a maximum there.", "The remaining notes are on the crystal's structure and ground state.", "r²SCAN leaves the 4f electron of trivalent Ce at the Fermi level, which can make an insulator a metal. A partly filled 4f shell has several states in r²SCAN, and a calculation can end in one that is up to 0.1 eV per atom above the lowest.", "Without a U, r²SCAN+rVV10 can turn an insulating sulfide or selenide with moments into a metal, as r²SCAN did GaV₄S₈ in our tests, though most such metals had no gap in HSE06 either.", "r²SCAN+rVV10 can give a metal moments that are too large, or that the real one lacks, and can choose the wrong order."], "caution": "The crystal's structure or ground state is in some doubt; see the notes after the results.", "structure": {"cell": {"a": 7.053, "b": 12.255, "c": 7.29, "beta": 108.98}, "sites": [["Na", "2a", 0, 0, 0], ["Na", "4g", 0, 0.3307, 0], ["Ce", "4h", 0, 0.1668, 0.5], ["V", "2d", 0, 0.5, 0.5], ["Se", "4i", 0.2634, 0, 0.7288], ["Se", "8j", 0.2334, 0.3437, 0.7311]], "relaxed_in": "r²SCAN+rVV10", "starting_structure": "a calculated one from the Alexandria database"}, "values": {"mean_charges_e": {"Na": 0.86, "Ce": 1.83, "V": 1.3, "Se": -1.26}, "mean_basin_volumes_Å3": {"Na": 9.5, "Ce": 20.0, "V": 12.7, "Se": 36.1}}, "ground_state": {"method": "r²SCAN+rVV10", "program": "our DFT code", "energy_above_hull_meV_per_atom": 34, "magnetic_order": "ferromagnetic", "kind_of_order_is_decided_in_this_method": false}, "notes_on_the_results": {"notes": ["The remaining notes are on the crystal's structure and ground state.", "The magnetic order is undecided, since the lowest states are too close to rank with confidence.", "The magnetic order is in doubt, since the runs that ranked the orders may have filled the orbitals differently.", "The ground state's Fermi level lies less than 0.1 eV below a gap of about 0.6 eV, with 1 hole between them for every 12 atoms."]}, "run_times": {"this_property": ["Our DFT code, r²SCAN+rVV10 single point with Bader charges (12 atoms, 288 k-points, spin-polarised): 76 s on 16 vCPUs (AMD EPYC)."]}}